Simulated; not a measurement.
{"fragment": "Al(CH3)3", "formula": "AlC3H9", "covered_by": "(MeCp)*, 5 in the cell, or 2.5 a nm²", "abbreviations": {"MeCp": "methylcyclopentadienyl, C6H7"}, "face": "Al₃Sc(111)", "about": "Part of a network of reactions for the thermal atomic layer deposition of Al3Sc on itself. The slab was cut from the crystal at rev-vdW-DF2's lattice (a = 4.094 Å), and is 7.3 Å thick, with its lowest 50% of atoms held and Al and Sc outermost. In rev-vdW-DF2 it had the lowest surface energy of 9 endings of 5 low-index faces that aren't polar, each in its smallest cell, at chemical potentials midway between those of the film's equilibria with its two neighbouring solids. In rev-vdW-DF2's tests of this slab with Cl, CO and an adatom, a finer k-mesh than the energies' moved an energy of adsorption by up to 0.03 eV (2.3%), a wider cell (where the site was the same) by 0.04 eV (2.8%), and more held layers by 0.11 eV (7.6%), where the percentages are of those energies' mean size.", "method": "Plane-wave PAW DFT in our DFT code. rev-vdW-DF2 made the structures and vibrations, from starts that learned potentials proposed, and r²SCAN+rVV10, optB88-vdW and RPBE are single points on those structures. optB88-vdW is close kin to rev-vdW-DF2, so their agreement shows little. RPBE has no dispersion, so it binds large fragments too weakly, to the slab and to each other. A star marks what is adsorbed. Energies are electronic, with no zero-point energy unless they say so. PET-MAD ran with D3 dispersion. The slab is Al84Sc28, with its lowest 56 atoms held, in a cell of 2.03 nm² by 27.5 Å, with a dipole correction. Its k-mesh is 2×2 shifted for structures and 2×2 shifted for energies, which are extrapolated from a Gaussian smearing of 0.2 eV. Each energy had a search for lower electronic states. rev-vdW-DF2's also tested for a magnet, and the other methods have spin only where it found one. In a bond or a structure the slab's atoms are marked (s) and the layer's (l), and z is from the slab's highest atom under the layer alone. Atoms count as bonded within 1.22 times the sum of their covalent radii plus 0.1 Å, and hollows of different stacking aren't told apart. Wavenumbers are with the slab held still, so by the reduced mass the stretch of a bond to one of its atoms is too low, by up to about half where that atom is much the lighter. The layer is held still too, so the stretch of a heavy atom's bond to one of its light atoms can be several times too low. The layer's copies are spectators, and whatever the equation names is added to them. Every structure has that same count, which stay whole on the slab but are arranged anew, and its energy is taken against the layer alone, as its own search arranged it, which needn't be the lowest way. What is added can squeeze the spectators into the rest of a small cell, which can cost more than on a wide face at this coverage. Only a metal atom that is added, bare or in a complex, may bond to spectators, and not if one of its ligands is their like. Any other bond to one counts as another species, and so as another step. Whether such a layer would form, or last at a process's temperature, isn't tested here.", "the_layer_alone_in_rev-vdW-DF2": {"copies_by_their_bonds": {"C to 1 Sc (×5)": 5}, "it_rebuilds_the_face": "It moves atoms of the slab by up to about 1.3 Å."}, "known_errors": ["Against 9 binding energies of H, O and small molecules on Ru, Rh and Ir, derived from measurements, the mean absolute error was 0.33 eV (29% of the mean size) in rev-vdW-DF2, 0.49 (43%) in r²SCAN+rVV10, 0.33 (29%) in optB88-vdW and 0.29 (25%) in RPBE. In rev-vdW-DF2, all of them were too strong. RPBE's error is mostly that of NH₃ and two alkanes, which it binds too weakly or not at all. In rev-vdW-DF2, 7 differences between them of over 0.2 eV (0.61 on average) were 25% off, and 100% had the right sign. So rev-vdW-DF2 missed our pass mark (0.2 eV and 25%, with differences under 50% off and 85% right in sign). Trends between faces are barely tested. No measured case had a halogen, a precursor or a large ligand, or was on Mo or a compound.", "In all 26 whole reactions that were checked against tabulated enthalpies (of metal halides, carbonyls and RuO₄), all four methods put the way from the gaseous precursor to the film too far uphill, by a mean 1.6 to 1.9 eV a molecule (47% to 57% of the mean size). Their spread doesn't show this error, and how it's shared among the steps is unknown.", "That check is of clean faces. Among spectators only two values were checked, water's binding among O on Ru and CO's barrier to burning among O on Rh (with 0.44 of a layer, against the measured 0.5), and the mean absolute error was 0.18 eV (20% of the mean size) in rev-vdW-DF2, 0.33 (37%) in r²SCAN+rVV10, 0.18 (21%) in optB88-vdW and 0.27 (30%) in RPBE. These are too few for a pass.", "A lower arrangement may exist. A fragment that is no step's reactant has seldom had such a start.", "Of 161 random states and tops on covered faces, a search twice as long from another seed found one lower by over 0.1 eV for 29 (18%), by 1.12 eV at most, and only a higher one for 25. It found one for 1 of the 2 that had none.", "In 14 random cases with no spin in the narrower cells, VASP's r²SCAN+rVV10 gave the saddles' heights over their two ends within 0.008 eV of this program's on average (1.0% of their mean size), and 0.04 eV at worst."], "search": "The learned potential PET-MAD relaxed 112 starts, and then 96 changes to the lowest. The starts brought the free molecule down onto the layer or into a hole in it, or took its poses from the clean face, so a lower form may lie behind a barrier. Some were set aside, as a spectator broke up (1 start). Another learned potential relaxed the lowest again. DFT relaxed 5 of the proposed structures.", "reaction": "Al(CH3)3(g) → Al(CH3)3*", "its_energy_eV": {"covered": {"rev-vdW-DF2": -0.64, "r²SCAN+rVV10": -0.7, "optB88-vdW": -0.79, "RPBE": 0.17, "range": "0.96 eV, 167% of their mean size (0.15 eV without RPBE)", "signs": "differ, but only by RPBE's"}, "clean": {"rev-vdW-DF2": -1.07, "r²SCAN+rVV10": -1.15, "optB88-vdW": -1.11, "RPBE": -0.2}}, "rise_from_the_clean_face_eV": {"rev-vdW-DF2": 0.43, "r²SCAN+rVV10": 0.46, "optB88-vdW": 0.31, "RPBE": 0.37, "range": "0.15 eV, 38% of their mean size (0.15 eV without RPBE)", "signs": "agree"}, "in_rev-vdW-DF2": {"bonded": "it lies clear of the slab", "bonded_on_the_clean_face": "Al to 2 Al and 1 Sc; C to 1 Sc; H to 1 Sc", "bonds_to_the_slab_Å": "none, and the nearest contact is 5.05 Å", "own_bonds_Å": {"Al1–C2": 1.97, "Al1–C6": 1.98, "Al1–C10": 1.98}, "bader_charge_e": -0.02, "bader_charges_e": {"Al1": 2.26, "C2": -0.69, "C6": -0.69, "C10": -0.7}, "work_function_eV": {"the_layer_alone": 3.78, "with_it": 4.11}, "wavenumbers_cm-1": "38 42 50 88 123 129 141 148 156 163 177 185 505 551 557 558 621 630 681 718 723 1173 1174 1178 1399 1399 1403 1408 1409 1415 2915 2917 2922 2973 2975 2981 2997 2997 3002", "to_the_nearest_spectators_Å": ["H12–H(l) 2.46", "H12–H(l) 2.48", "H9–H(l) 2.57"], "structure_Å": "Al1 0.00 0.00 4.21; C2 0.25 1.84 4.88; H3 -0.38 2.58 4.36; H4 -0.04 1.87 5.94; H5 1.29 2.19 4.82; C6 1.51 -1.27 4.37; H7 1.38 -2.20 3.78; H8 1.58 -1.59 5.42; H9 2.49 -0.84 4.11; C10 -1.82 -0.77 4.29; H11 -2.62 -0.08 3.98; H12 -1.93 -1.71 3.72; H13 -2.03 -1.04 5.35; H(l) -1.84 -2.33 1.34; H(l) -3.29 -1.01 1.76; H(l) 4.79 -0.17 3.18"}, "notes": ["Some of the clean face's values are from a cell of another width.", "Al(CH3)3* is bound differently on the clean face (Al to 2 Al and 1 Sc; C to 1 Sc; H to 1 Sc), so the two faces' values are of unlike states."], "notes_on_the_results": {"doubts": ["Al(CH3)3*, with the layer, moves an atom of the slab by about 1.34 Å, so it doesn't simply lie on the face as that was cut."]}, "run_times": ["a search for a fragment's layers with the learned potential PET-MAD (229 atoms): 9,139 s on 16 vCPUs (AMD EPYC).", "anneals by molecular dynamics, and relaxations with a learned potential, and not DFT (177 atoms): 82 s on one shared H100.", "relaxations with a learned potential, and not DFT, 2 runs (177 to 190 atoms): 2 to 3 s each on one shared H100.", "rev-vdW-DF2 relaxation of a slab in our DFT code, 9 runs (177 to 190 atoms): 365 to 992 s each on 16 vCPUs (AMD EPYC, Intel Xeon).", "rev-vdW-DF2 single point on a slab in our DFT code, with a search for lower electronic states, 7 runs (177 to 190 atoms): 67 to 583 s each on 16 vCPUs (AMD EPYC, Intel Xeon).", "a search for a fragment's poses with the learned potential PET-MAD (125 atoms): 1,780 s on 16 vCPUs (AMD EPYC).", "a search for a fragment's poses among spectators with the learned potential PET-MAD (190 atoms): 4,522 s on 16 vCPUs (AMD EPYC).", "r²SCAN+rVV10 single point on a slab in our DFT code, with a search for lower electronic states, 4 runs (177 to 190 atoms): 192 to 541 s each on 16 vCPUs (AMD EPYC, Intel Xeon).", "optB88-vdW single point on a slab in our DFT code, with a search for lower electronic states, 4 runs (177 to 190 atoms): 56 to 118 s each on 16 vCPUs (AMD EPYC, Intel Xeon).", "RPBE single point on a slab in our DFT code, with a search for lower electronic states, 4 runs (177 to 190 atoms): 46 to 155 s each on 16 vCPUs (AMD EPYC, Intel Xeon).", "rev-vdW-DF2 force constants of an adsorbate by finite differences in our DFT code, 3 runs (190 atoms): 761 to 1,661 s each on 16 vCPUs (AMD EPYC, Intel Xeon).", "rev-vdW-DF2 relaxation with a molecule's height held in our DFT code, with the learned potential PET-MAD choosing the steps, 2 runs (190 atoms): 355 to 539 s each on 16 vCPUs (AMD EPYC, Intel Xeon)."]}